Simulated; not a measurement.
{"formula": "Li2SrYF8", "space_group": "I-4", "property": "plasma frequency and Fermi velocity", "method": {"name": "r²SCAN", "program": "The DFT code and BoltzTraP2 26.3.1", "known_error": "In our tests on 28 metals, its plasma frequencies missed the measured ones by 13% in the median and were mostly too high, most of all in the magnets Fe and FeSn, at 1.7 and 2.6 times the measured."}, "notes": ["BoltzTraP2 interpolated the bands from 534 irreducible k-points. The sums over the Fermi surface are at 300 K, without spin–orbit coupling. The plasma frequency is Drude's, unscreened. All electrons are taken to have one mean free path λ, which isn't calculated. Correlations that make electrons heavier are left out.", "These are the figures of the magnetic order that is given, and can change much with that order.", "The remaining notes are on the crystal's structure and ground state.", "r²SCAN can give a metal moments that are too large, or that the real one lacks, and can choose the wrong order."], "caution": "The crystal's structure or ground state is in some doubt; see the notes after the results.", "values": {"plasma_frequency_eV": 0.6, "rms_fermi_velocity_1e5_m_per_s": 0.42, "resistivity_times_mean_free_path_1e-16_ohm_m2": 61.0, "lowest_plasma_frequency_eV": 0.34, "highest_plasma_frequency_eV": 0.7, "resistivity_times_mean_free_path_along_best_axis_1e-16_ohm_m2": 45.9, "resistivity_times_mean_free_path_along_worst_axis_1e-16_ohm_m2": 180, "spin_polarisation_of_current_percent": -100}, "structure": {"cell": {"a": 5.226, "c": 11.35}, "sites": [["Li", "2a", 0, 0, 0], ["Li", "2c", 0, 0.5, 0.25], ["Sr", "2b", 0, 0, 0.5], ["Y", "2d", 0, 0.5, 0.75], ["F", "8g", 0.1306, 0.2744, 0.9122], ["F", "8g", 0.1634, 0.779, 0.321]], "relaxed_in": "r²SCAN", "starting_structure": "a calculated one from the Alexandria database"}, "ground_state": {"method": "r²SCAN", "program": "dft", "energy_above_hull_meV_per_atom": 92, "magnetic_order": "ferromagnetic", "kind_of_order_is_decided_in_this_method": false}, "notes_on_the_results": {"notes": ["The plasma frequency is 0.70 eV in the ab plane and 0.34 along c, with a root mean square of 0.60.", "The resistivity times λ is 45.9 × 10⁻¹⁶ Ω m² in the ab plane and 180 along c, with a harmonic mean of 61.0.", "The mean plasma frequency is 0.00 eV for the majority spin and 0.60 eV for the minority spin, which add in squares. In these sums the two spins have 0.00 and 1.03 states per eV and atom. With one relaxation time, the current's spin polarisation is 100%, in favour of the minority spin.", "The remaining notes are on the crystal's structure and ground state.", "The magnetic order is undecided, since a rougher run with opposed spins, which are slight within the atomic spheres, ended near or below parallel spins and wasn't followed up.", "The ground state's Fermi level lies less than 0.1 eV below a gap of about 8.5 eV, with 1 hole between them for every 12 atoms. The crystal's carriers and moments are those of holes in its anions' p bands. A functional without exact exchange spreads such holes too far, and so can a hybrid on the same symmetric structure. A real crystal would probably trap them, on single anions or in bonds between two, and not be a magnetic metal."]}, "run_times": {"this_property": ["r²SCAN single point with band energies, 5 runs (12 atoms, 600 k-points, spin-polarised): from 20 s (bands at 84 k-points) to 90 s (bands at 320 k-points) on 16 vCPUs (Intel Xeon), summing to 4.5 min.", "BoltzTraP2, band interpolation and Boltzmann transport, 3 runs (12 atoms, 9 bands): from 5 s (84 irreducible k-points) to 7 s (534 irreducible k-points) on 4 vCPUs (AMD EPYC), summing to 18 s.", "Together these used 74 vCPU-minutes."]}}